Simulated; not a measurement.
{"formula": "YPt2Al", "space_group": "P6_3/mmc", "property": "electric field gradients and quadrupole couplings", "method": {"name": "r²SCAN", "program": "dft", "known_error": "These runs use's own PAW data, which differ from the ground state's."}, "notes": ["The gradients are for atoms at rest. Vzz is the tensor's principal value of largest size. A coupling is the size of eQVzz/h, for the isotope's tabulated quadrupole moment Q (Stone, IAEA, INDC(NDS)-0833, 2021).", "Spin–orbit coupling is left out, which can move the gradients at and beside Pt. In our tests it moved some heavy elements' by next to nothing, and Bi's in Bi₂Se₃ by over half.", "We haven't compared a gradient at Pt with measurement, so the known error doesn't cover it."], "caution": "Some of these results are doubtful; see the notes after them.", "values": {"sites": {"Y": {"Vzz_1e21_V_per_m2": -4.97, "asymmetry": 0.0}, "Pt": {"Vzz_1e21_V_per_m2": -6.43, "asymmetry": 0.0, "Vzz_axis": "along c"}, "Al": {"Vzz_1e21_V_per_m2": 2.98, "asymmetry": 0.0, "isotope": "27Al", "quadrupole_coupling_size_MHz": 10.6, "highest_NQR_line_MHz": 3.17}}}, "structure": {"cell": {"a": 4.312, "c": 9.256}, "sites": [["Y", "2c", "1/3", "2/3", 0.25], ["Pt", "4f", "1/3", "2/3", 0.5816], ["Al", "2a", 0, 0, 0]], "relaxed_in": "r²SCAN", "starting_structure": "a calculated one from the Open Quantum Materials Database"}, "ground_state": {"method": "r²SCAN", "program": "dft", "energy_above_hull_meV_per_atom": 18, "magnetic_order": "none"}, "notes_on_the_results": {"notes": ["By Löwdin's projections in the DFT code, Pt's d orbitals hold 9.07 electrons, and dxy + dx²−y² − (dxz + dyz)/2 − dz² is −0.08, with z along the axis of Vzz. These counts move charge from anions to cations, so they compare only between sites with like neighbours, and to about 0.03 electron. A positive imbalance makes Vzz more positive, but uneven p orbitals, which aren't counted, often outweigh it.", "The gradient at Pt is what is left of large parts that cancel.", "At Y and Al, a coarser mesh of k-points may change the gradient by up to a quarter, or by 0.04 × 10²¹ V/m² where it is small."]}, "run_times": {"this_property": ["r²SCAN single point with electric field gradients (8 atoms, 3,249 k-points): 42 s on 4 vCPUs (Intel Xeon).", "r²SCAN single point with electric field gradients on a coarser k-mesh as a check (8 atoms, 1,575 k-points): 48 s on 4 vCPUs (Intel Xeon).", "r²SCAN single point (8 atoms, 864 k-points): 20 s on 4 vCPUs (AMD EPYC).", "Together these used 7.3 vCPU-minutes."]}}